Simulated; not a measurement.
{"formula": "C15H14F2O3S", "space_group": "P-1", "property": "relaxed structure and formation energy", "method": {"name": "r²SCAN+rVV10", "program": "dft", "known_error": "On molecular and organic crystals with hydrogen in our tests, none with a Hubbard U, it put 14 formation energies 0.1 eV per atom below their measured enthalpies, and made volumes 5% too small, on average. Its competing phases and elements may have used any of our builds. Put on one zero, their energies agreed within 0.13 meV per atom in nine of ten, but about one magnetic run in fifty ended in another state."}, "notes": ["The hull is built from a list of measured and predicted phases of these elements, in the same method. Most of those were relaxed by a learned potential and then loosely by DFT, which in a few left the potential's cell as it was.", "The formation energy leaves out zero-point energy, which matters with so much hydrogen.", "The cohesive energy is relative to free atoms, and not to free molecules.", "An organic compound can lie far above the hull and still keep, since its bonds change only over high barriers.", "The groups are judged by their atoms' distances, and leave out bonds to metals.", "A label such as C1 counts that element's sites, in the structure's order.", "The formation energy is relative to graphite, H₂ molecules, O₂ molecules, orthorhombic S₈ and F₂ molecules.", "Our list of phases has no other structure of this formula, so none was compared.", "In a crystal of molecules, the gap in r²SCAN+rVV10 was typically 35 to 45% narrower than by G₀W₀ in our tests."], "caution": "Some of these results are doubtful; see the notes after them.", "values": {"formation_energy_eV_per_atom": -0.306, "energy_above_hull_meV_per_atom": 230, "cohesive_energy_eV_per_atom": 4.93, "band_gap_eV": 4.08, "gap_is_direct": true, "least_direct_gap_eV": 4.08, "density_g_per_cm3": 1.62, "volume_Å3_per_atom": 9.14, "magnetic_order": "none", "covalent_groups_of_non_metals_per_formula_unit": {"C15H14F2O3S": 1}, "dimensions_of_bonding": 0, "is_polar": false, "nearest_neighbours_Å": {"C–H": 1.08, "C–F": 1.35, "C–C": 1.38, "O–S": 1.44, "C–O": 1.46}, "neighbours": {"C1, C3, C4, C7, C13, C14 and C15": "1 H at 1.08 Å and 2 C at 1.38 to 1.40 Å (C–C–C 118 to 121°)", "C2": "2 C at 1.39 and 1.40 Å (122° apart) and 1 S at 1.75 Å", "C5": "2 H at 1.09 Å (109° apart), 1 O at 1.46 Å and 1 C at 1.51 Å (O–C–C 108°)", "C6 and C11": "3 C at 1.39 to 1.50 Å", "C8 and C10": "1 F at 1.35 Å and 2 C at 1.38 to 1.39 Å", "C9": "2 H at 1.09 and 1.10 Å (107° apart) and 2 C at 1.50 and 1.51 Å (C–C–C 114°)", "C12": "3 H (2 at 1.09 and 1 at 1.10 Å) and 1 C at 1.50 Å", "H1, H2, H3, H4, H5, H6, H7, H8, H9, H10, H11, H12, H13 and H14": "1 C at 1.08 to 1.10 Å", "O1": "1 C at 1.46 Å and 1 S at 1.59 Å (C–O–S 118°)", "O2 and O3": "1 S at 1.44 Å", "S": "3 O (2 at 1.44 and 1 at 1.59 Å) and 1 C at 1.75 Å", "F1 and F2": "1 C at 1.35 Å"}, "lowest_mixture_of_other_formulas": [{"formula": "C", "share_of_atoms": 0.386}, {"formula": "(H3O)F", "space_group": "Pnma", "share_of_atoms": 0.286, "formation_energy_eV_per_atom": -1.363, "structure_is_from": "the Materials Project"}, {"formula": "CH4", "space_group": "I-43m", "share_of_atoms": 0.214, "formation_energy_eV_per_atom": -0.258, "structure_is_from": "the Materials Project"}, {"formula": "H2O", "space_group": "R-3", "share_of_atoms": 0.086, "formation_energy_eV_per_atom": -1.067, "structure_is_from": "the Materials Project"}, {"formula": "S", "share_of_atoms": 0.029}], "energy_above_that_mixture_meV_per_atom": 230}, "structure": {"cell": {"a": 6.897, "b": 7.992, "c": 12.068, "alpha": 92.05, "beta": 95.9, "gamma": 104.4}, "sites": [["C", "2i", 0.0127, 0.0666, 0.219], ["C", "2i", 0.0146, 0.7915, 0.8391], ["C", "2i", 0.093, 0.0974, 0.8227], ["C", "2i", 0.1438, 0.8119, 0.9375], ["C", "2i", 0.1721, 0.5411, 0.6731], ["C", "2i", 0.2271, 0.1226, 0.9206], ["C", "2i", 0.2488, 0.9785, 0.9775], ["C", "2i", 0.2531, 0.9409, 0.5341], ["C", "2i", 0.277, 0.6419, 0.583], ["C", "2i", 0.3136, 0.1198, 0.5511], ["C", "2i", 0.3296, 0.8351, 0.606], ["C", "2i", 0.3459, 0.3014, 0.9612], ["C", "2i", 0.4501, 0.1988, 0.6407], ["C", "2i", 0.4673, 0.916, 0.697], ["C", "2i", 0.4729, 0.9053, 0.2858], ["H", "2i", 0.1142, 0.0852, 0.2955], ["H", "2i", 0.0705, 0.2087, 0.7794], ["H", "2i", 0.1583, 0.7004, 0.983], ["H", "2i", 0.155, 0.4027, 0.6574], ["H", "2i", 0.1856, 0.6035, 0.5027], ["H", "2i", 0.2532, 0.5826, 0.756], ["H", "2i", 0.2484, 0.3903, 0.9617], ["H", "2i", 0.3494, 0.9967, 0.0546], ["H", "2i", 0.362, 0.8444, 0.2164], ["H", "2i", 0.4169, 0.602, 0.5783], ["H", "2i", 0.423, 0.3041, 0.0451], ["H", "2i", 0.4595, 0.3515, 0.9053], ["H", "2i", 0.4682, 0.1647, 0.2473], ["H", "2i", 0.4981, 0.3386, 0.6515], ["O", "2i", 0.0311, 0.4332, 0.331], ["O", "2i", 0.0757, 0.543, 0.1439], ["O", "2i", 0.3259, 0.4156, 0.2497], ["S", "2i", 0.1196, 0.4147, 0.2161], ["F", "2i", 0.1241, 0.8725, 0.443], ["F", "2i", 0.2412, 0.2167, 0.4765]], "relaxed_in": "r²SCAN+rVV10", "before_relaxation": {"source": "a measured one from the Crystallography Open Database", "space_group": "P-1", "cell": {"a": 7.487, "b": 8.386, "c": 12.69, "alpha": 91.67, "beta": 96.51, "gamma": 105.65}, "sites": [["C", "2i", 0.0027, 0.0709, 0.2179], ["C", "2i", 0.0198, 0.7884, 0.8356], ["C", "2i", 0.0998, 0.0896, 0.8259], ["C", "2i", 0.1406, 0.8061, 0.9322], ["C", "2i", 0.1727, 0.5436, 0.6758], ["C", "2i", 0.2253, 0.1127, 0.9205], ["C", "2i", 0.2442, 0.9691, 0.9752], ["C", "2i", 0.2593, 0.9334, 0.5389], ["C", "2i", 0.2778, 0.6394, 0.5865], ["C", "2i", 0.3176, 0.1094, 0.5555], ["C", "2i", 0.3345, 0.8318, 0.6079], ["C", "2i", 0.3433, 0.289, 0.965], ["C", "2i", 0.4515, 0.1888, 0.641], ["C", "2i", 0.4699, 0.913, 0.694], ["C", "2i", 0.4721, 0.9123, 0.2884], ["H", "2i", 0.0835, 0.0837, 0.2808], ["H", "2i", 0.0839, 0.182, 0.7914], ["H", "2i", 0.1525, 0.713, 0.9673], ["H", "2i", 0.1608, 0.4259, 0.666], ["H", "2i", 0.198, 0.6101, 0.5192], ["H", "2i", 0.2421, 0.5836, 0.7451], ["H", "2i", 0.2638, 0.3617, 0.9654], ["H", "2i", 0.3237, 0.9821, 0.0386], ["H", "2i", 0.3841, 0.8633, 0.2308], ["H", "2i", 0.3895, 0.6039, 0.5805], ["H", "2i", 0.3993, 0.2832, 0.0362], ["H", "2i", 0.4395, 0.3309, 0.9209], ["H", "2i", 0.478, 0.1508, 0.2597], ["H", "2i", 0.4892, 0.3038, 0.6513], ["O", "2i", 0.0172, 0.4271, 0.3314], ["O", "2i", 0.0724, 0.5423, 0.1533], ["O", "2i", 0.3018, 0.4177, 0.2589], ["S", "2i", 0.1076, 0.4157, 0.2224], ["F", "2i", 0.1303, 0.8641, 0.4515], ["F", "2i", 0.2455, 0.2039, 0.4852]]}}, "measured": ["Measured at 295 K: a = 7.487 Å, b = 8.386 Å, c = 12.690 Å, α = 91.67°, β = 96.51° and γ = 105.65° (Sun et al., Acta Crystallographica E, 2010; COD 2224973). The relaxed volume is 15.9% smaller. In the measured cell, the relaxed fractional coordinates put every atom but H within 0.23 Å of its measured place, and every H within 0.31 Å. A measured place of H is often rough, above all where it was found with X-rays, which hardly see H and put it too near the atom that it is bonded to. One C atom's 3 nearest C in the measured crystal lie at a mean of 1.47 Å, and in the relaxed one the same atoms lie at a mean of 1.43 Å. Either the calculation or the measurement may be at fault, since published coordinates are often much less sure than the cell."], "notes_on_the_results": {"notes": ["DFT reaches this structure both by itself and after a learned potential has taken the relaxation's first steps. No distortion of lower symmetry was looked for, except any that an order of spins or orbitals brings, so the crystal may be unstable against one.", "Its volume ends 16% smaller and its cell's a ends 8% shorter than in the measured structure from which it began. The calculation leaves out thermal and zero-point expansion.", "The strongest bonds, judged by their lengths, form separate C₁₅H₁₄O₃SF₂ groups, and the shortest contact between those is H–H at 2.19 Å. Between atoms other than H it is F–F at 2.73 Å.", "No moments survive from a start with parallel spins.", "The band gap is direct, at the zone-boundary point k = (0.5, −0.5, 0). The valence bands are as high at the zone-boundary point k = (0.5, 0, 0), to within 0.01 eV. The conduction bands are as low at a point near k = (−0.43, 0.37, 0.11), to within 0.01 eV. Here k is in the reciprocal axes of the conventional cell."]}, "run_times": {"relaxation_and_ground_state": ["The learned potential PET-MAD, first guess at the structure, which DFT may not use (70 atoms): 30 s on 4 vCPUs (Intel Xeon).", "r²SCAN+rVV10 single point, 2 runs (70 atoms, 18 k-points, spin-polarised): 11 to 15 s each on 16 vCPUs (AMD EPYC).", "r²SCAN+rVV10 relaxation, 4 runs (70 atoms): from 7 s (12 k-points, 2 steps) to 29 s (18 k-points, 15 steps) on 16 vCPUs (AMD EPYC), summing to 75 s.", "r²SCAN+rVV10 single point with band energies, 3 runs (70 atoms, 18 k-points): from 10 s (bands at 15 k-points) to 31 s (bands at 94 k-points) on 16 vCPUs (AMD EPYC), summing to 70 s.", "Together these used 48 vCPU-minutes."]}}